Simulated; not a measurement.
{"formula": "Ti3V13", "space_group": "Amm2", "property": "orbital make-up of the electronic states", "method": {"name": "r²SCAN, with Löwdin's projections of the states", "program": "our DFT code", "known_error": "In our tests on 61 crystals, our DFT code and VASP agreed within 0.05 eV on a centre and 1 point on a share nine times in ten, but another choice of orbitals often changes a share by 10 to 60% of itself, and typically moves a centre by 0.1 eV, or by 0.3 for an early metal's d and 0.7 for a metal's p."}, "notes": ["Our DFT code projects the states on free atoms' orbitals, made orthogonal by Löwdin's method, and our own script averages over energy, so counts and shares are approximate.", "A shell's centre is the mean energy of the middle 80% of its filled states, over all its element's atoms, and its marks are the means around their 10% and 90% points. Its count includes its share of the bonds, so a formally empty shell has one too.", "Energies are from the Fermi level, and states are counted down to −17 eV. A shell may have gaps between its marks, so its centre is a mean and needn't be a level. Weight in a distant band can pull a mark far out, and the centre too.", "Densities of states are of both spins, and are converged to about 5%, except beside narrow peaks and in dips. Those at the Fermi level are averaged over about 0.1 eV, so beside a steep edge they take in its tail.", "The rest of the states lies in shells that aren't named, such as most elements' outer s, or in no orbital, as between the atoms. Most metals' empty p shells aren't projected on, so their neighbours' counts and shares take in part of that weight.", "The remaining notes are on the crystal's structure and ground state.", "r²SCAN can give a metal moments that are too large, or that the real one lacks, and can choose the wrong order."], "caution": "The crystal's structure or ground state is in some doubt; see the notes after the results.", "structure": {"cell": {"a": 6.151, "b": 8.651, "c": 8.743}, "sites": [["Ti", "2a", 0, 0, 0], ["Ti", "4c", 0.2533, 0, 0.2626], ["V", "2a", 0, 0, 0.5176], ["V", "2b", 0.5, 0, 0.0032], ["V", "2b", 0.5, 0, 0.5155], ["V", "4c", 0.2555, 0, 0.7548], ["V", "4d", 0, 0.2437, 0.7582], ["V", "4e", 0.5, 0.241, 0.7597], ["V", "8f", 0.2533, 0.2469, 0.5091]], "relaxed_in": "r²SCAN", "starting_structure": "a calculated one from the Alexandria database"}, "values": {"filled_shells": {"Ti 3d": {"electrons_per_atom": 3.0, "centre_eV": -1.45, "lower_mark_eV": -2.9, "upper_mark_eV": -0.3}, "V 3d": {"electrons_per_atom": 3.9, "centre_eV": -1.57, "lower_mark_eV": -2.9, "upper_mark_eV": -0.4}}, "states_at_the_fermi_level_per_eV_per_atom": 1.18, "mean_states_per_eV_per_atom_in_ranges_from_the_fermi_level": {"−1.5 to 0 eV": 1.45, "−0.3 to 0 eV": 1.18, "0 to 0.3 eV": 1.29, "0 to 1.5 eV": 0.95}, "shares_at_the_fermi_level_percent": {"V 3d": 70, "Ti 3d": 16, "the rest": 14}, "states_at_the_fermi_level_per_eV_per_atom_of_its_element": {"Ti 3d": 1.02, "V 3d": 1.01}}, "ground_state": {"method": "r²SCAN", "program": "our DFT code", "energy_above_hull_meV_per_atom": 31, "magnetic_order": "ferrimagnetic"}, "notes_on_the_results": {"notes": ["Within 1.5 eV of the Fermi level the density of states, per eV and atom and averaged over about 0.1 eV, is highest (1.83) at −1.25 eV. It stays above half of that from −1.93 to +0.62 eV, which reaches beyond those 1.5 eV. Within 1.5 eV of the Fermi level it is lowest (0.55) at +1.00 eV.", "The remaining notes are on the crystal's structure and ground state.", "In its magnetic order, a distortion strains the crystal by up to 0.4% and shifts atoms by up to 0.03 Å, which is averaged out in the structure that is given."]}, "run_times": {"this_property": ["Our DFT code, r²SCAN single point with density of states (16 atoms, 6×6×6 k-mesh, 11×11×11 k-mesh for the density of states, spin-polarised): 5.8 min on 16 vCPUs (AMD EPYC)."]}}